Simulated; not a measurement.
{"formula": "K14Ba2O9", "space_group": "P-3", "property": "spin–orbit splittings at the band edges", "method": {"name": "r²SCAN with spin–orbit coupling", "program": "dft", "known_error": "In our tests on 11 semiconductors with no atom heavier than tellurium, r²SCAN's split-off energies were typically 5% under the measured ones (in Carrier and Wei, arXiv:cond-mat/0403409), while its gaps are usually too narrow, and its spin splittings have had only one test against measurement (Sakano et al., arXiv:1205.3005)."}, "notes": ["The bands, and so the gap, were made self-consistent with spin–orbit coupling, with no atom moved.", "The crystal has an inversion, which with time reversal keeps every level twofold, so no band's spins are split.", "The remaining notes are on the crystal's structure and ground state.", "The gap in r²SCAN is typically 20 to 30% too narrow, by our tests."], "values": {"r²SCAN_gap_without_the_coupling_eV": 1.96, "r²SCAN_gap_with_the_coupling_eV": 1.94, "valence_top_at": "M", "conduction_bottom_at": "Γ", "valence_spin_splitting_meV": 0, "valence_spin_splitting_coefficient_α_eV_Å": 0, "conduction_spin_splitting_meV": 0, "conduction_spin_splitting_coefficient_α_eV_Å": 0}, "structure": {"cell": {"a": 7.824, "c": 10.909}, "sites": [["K", "2c", 0, 0, 0.2567], ["K", "6g", 0.0511, 0.3591, 0.0918], ["K", "6g", 0.0676, 0.6937, 0.412], ["Ba", "2d", "1/3", "2/3", 0.7418], ["O", "1a", 0, 0, 0], ["O", "2d", "1/3", "2/3", 0.9739], ["O", "6g", 0.048, 0.7012, 0.6598]], "relaxed_in": "r²SCAN", "starting_structure": "a calculated one from the Alexandria database"}, "ground_state": {"method": "r²SCAN", "program": "dft", "energy_above_hull_meV_per_atom": 12, "magnetic_order": "none"}, "notes_on_the_results": {"notes": ["Without the coupling, neither edge is a threefold level that lies clear of the other bands, so no split-off energy is given."]}, "run_times": {"this_property": ["r²SCAN+SOC single point with band energies (25 atoms, 18 k-points, with a search for the band edges over many further k-points): 38 s on 16 vCPUs (Intel Xeon)."]}}